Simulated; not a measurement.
{"formula": "TiFe6Al6", "space_group": "Immm", "property": "relaxed structure and formation energy", "method": {"name": "r²SCAN", "program": "dft", "known_error": "On magnetic metals in our tests, it missed measured formation enthalpies by 0.08 eV per atom and volumes by 2% on average. Its competing phases and elements may have used any of our builds. Put on one zero, their energies agreed within 0.13 meV per atom in nine of ten, but about one magnetic run in fifty ended in another state."}, "notes": ["A learned potential took the relaxation's first steps, and DFT finished it. No distortion of lower symmetry was looked for, except any that an order of spins or orbitals brings, so the crystal may be unstable against one.", "The hull is built from a list of measured and predicted phases of these elements, in the same method. Most of those were relaxed by a learned potential and then loosely by DFT, which in a few left the potential's cell as it was.", "In our tests the cohesive energies of 22 transition metals missed by 0.4 eV per atom on average, and a compound carries its elements' errors in proportion.", "The states at the Fermi level are averaged over about 0.1 eV.", "A label such as Fe1 counts that element's sites, in the structure's order.", "The formation energy is relative to ω-Ti (lower in r²SCAN than its usual form), ferromagnetic bcc Fe and fcc Al.", "Our list of phases has no other structure of this formula, so none was compared.", "r²SCAN puts the magnetic metals Cr, Fe and Co too low in energy beside many of their compounds, so one that has been made can seem unstable, most of all where that element is among its competing phases. In our tests, the formation energies of CoSb, Co₂P, Zr₂Co, HfCo₂, FeGe, FeSi and Cr₃Si lay about 0.1 to 0.2 eV per atom above measured ones, but those of Pt's alloys with Cr or Fe (CrPt₃, FePt, FePt₃ and Fe₃Pt) lay about as far below.", "r²SCAN can give a metal moments that are too large, or that the real one lacks, and can choose the wrong order."], "values": {"formation_energy_eV_per_atom": -0.294, "energy_above_hull_meV_per_atom": 0, "cohesive_energy_eV_per_atom": 4.47, "band_gap_eV": 0.0, "states_at_fermi_level_per_eV_per_atom": 0.36, "unenhanced_sommerfeld_coefficient_mJ_per_K2_per_mol_of_atoms": 0.85, "density_g_per_cm3": 5.19, "volume_Å3_per_atom": 13.42, "magnetic_order": "ferromagnetic", "kind_of_order_is_decided_in_this_method": true, "net_moment_μB_per_formula_unit": 11.91, "dimensions_of_bonding": 3, "is_polar": false, "nearest_neighbours_Å": {"Fe–Fe": 2.44, "Fe–Al": 2.51, "Ti–Al": 2.76}, "neighbours": {"Ti": "8 Al (2 at 2.76, 4 at 2.87 and 2 at 2.88 Å) and 12 Fe (4 at 3.18 and 8 at 3.23 Å)", "Fe1": "4 Fe at 2.44 Å, 6 Al (2 at 2.53, 2 at 2.55 and 2 at 2.56 Å) and 2 Ti at 3.18 Å [distorted icosahedron]", "Fe2": "4 Fe (2 at 2.44 and 2 at 2.45 Å), 6 Al (2 at 2.51, 2 at 2.53 and 2 at 2.55 Å) and 2 Ti at 3.23 Å [distorted icosahedron]", "Al1": "6 Fe (4 at 2.53 and 2 at 2.55 Å), 1 Ti at 2.76 Å and 7 Al (1 at 2.91, 2 at 3.09 and 4 at 3.15 Å)", "Al2": "6 Fe (4 at 2.55 and 2 at 2.56 Å), 7 Al (1 at 2.70, 2 at 2.81 and 4 at 3.15 Å) and 1 Ti at 2.88 Å", "Al3": "6 Fe (4 at 2.51 and 2 at 2.53 Å), 5 Al (2 at 2.81, 1 at 3.01 and 2 at 3.09 Å) and 2 Ti at 2.87 Å"}, "lowest_mixture_of_other_formulas": [{"formula": "Fe2Al", "space_group": "P-3m1", "share_of_atoms": 0.692, "formation_energy_eV_per_atom": -0.227, "structure_is_from": "Alexandria"}, {"formula": "TiAl3", "space_group": "I4/mmm", "share_of_atoms": 0.308, "formation_energy_eV_per_atom": -0.44}], "energy_above_that_mixture_meV_per_atom": -1}, "structure": {"cell": {"a": 4.896, "b": 8.423, "c": 8.46}, "sites": [["Ti", "2a", 0, 0, 0], ["Fe", "4h", 0, 0.2584, 0.5], ["Fe", "8k", 0.25, 0.25, 0.25], ["Al", "4g", 0, 0.3275, 0], ["Al", "4i", 0, 0, 0.3402], ["Al", "4j", 0.5, 0, 0.1779]], "relaxed_in": "r²SCAN", "before_relaxation": {"source": "a calculated one, made by putting other elements into a structure from the Materials Project or the Crystallography Open Database and relaxing it with the learned potential PET-OMat", "space_group": "Immm", "cell": {"a": 4.913, "b": 8.373, "c": 8.477}, "sites": [["Ti", "2a", 0, 0, 0], ["Fe", "4h", 0, 0.2579, 0.5], ["Fe", "8k", 0.25, 0.25, 0.25], ["Al", "4g", 0, 0.3293, 0], ["Al", "4i", 0, 0, 0.3401], ["Al", "4j", 0.5, 0, 0.1763]]}}, "notes_on_the_results": {"notes": ["The relaxed crystal is itself among the listed phases, one built by analogy with a form of HfFe₆Al₆."]}, "run_times": {"relaxation_and_ground_state": ["The learned potential PET-OMat, first guess at the structure, which DFT may not use (13 atoms): 7 s on 4 vCPUs (AMD EPYC).", "r²SCAN single point, 8 runs: from 7 s (13 atoms, 48 k-points, spin-polarised) to 2.1 min (52 atoms, 64 k-points, spin-polarised, light settings) on 4 vCPUs, summing to 7.2 min.", "r²SCAN single point, 10 runs (spin-polarised): from 10 s (13 atoms, 500 k-points) to 61 s (26 atoms, 128 k-points, light settings) on 16 vCPUs, summing to 4.8 min.", "r²SCAN single point, 2 runs (spin-polarised): 4 s (26 atoms, 128 k-points, light settings) and 6 s (52 atoms, 144 k-points) on one H100 GPU.", "r²SCAN relaxation, 3 runs (spin-polarised): from 12 s (13 atoms, 256 k-points, 6 steps) to 81 s (52 atoms, 64 k-points, 5 steps) on 16 vCPUs (AMD EPYC), summing to 2.6 min.", "r²SCAN relaxation (26 atoms, 128 k-points, spin-polarised, 7 steps): 9.3 min on 4 vCPUs (AMD EPYC 7R43).", "r²SCAN single point, 3 runs (spin-polarised, light settings): from 63 s (13 atoms, 256 k-points) to 2.9 min (26 atoms, 128 k-points) on 4 vCPUs (Intel Xeon), summing to 5.9 min.", "r²SCAN single point with band energies (13 atoms, 576 k-points, bands at 228 k-points, spin-polarised): 4 s on one H100 GPU.", "Together these used 3.5 vCPU-hours and 13 s of an H100."]}}